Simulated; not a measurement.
{"formula": "LaBiS3", "space_group": "P2_1/m", "property": "Seebeck coefficient against doping and temperature", "of": {"carriers": "holes"}, "method": {"name": "Boltzmann equation at a constant relaxation time, on HSE06's bands with spin–orbit coupling, as our own script fitted them to its levels and r²SCAN's", "program": "The DFT code and BoltzTraP2 26.3.1", "known_error": "In our only tests with gaps over 1 eV in r²SCAN, on three oxides and TiCoSb, whose gaps reach 2.2 eV, it fell short of all 14 measured coefficients, typically by a third. Our checks add no k-points between the lines that a note describes, so a value can occasionally be off by several times what they show, above all where many bands cross near an edge, as in a supercell."}, "notes": ["Each mass is that of one parabolic band with as many holes and the same conductivity or Seebeck coefficient.", "The values without an axis are for grains of all orientations side by side. In so low a symmetry the axes are the conductivity's principal ones, which are found anew at each doping and temperature.", "While one sign of carrier conducts, the coefficient depends on how the relaxation time changes with energy, and not on its length. The second set of values has scattering in proportion to the density of states, which in doped crystals missed measurements by more, nearly always falling short, and sometimes had the wrong sign.", "The highest power factor is sought among the dopings of 10¹⁷ to 10²¹ per cm³ that give the coefficient the carriers' own sign, and leave the Fermi level within 0.5 eV of the gap.", "Doping only moves the Fermi level in the static crystal's bands, which is crude at 10²¹ per cm³. Phonon drag and polarons are left out, and whether the crystal can be so doped or so heated isn't calculated.", "The remaining notes are on the crystal's structure and ground state.", "Without spin–orbit coupling, the gap in r²SCAN+rVV10 of a compound of Pb, Bi or Po can be far wider than the real one, as it is in PbTe and Bi₂Te₃.", "With spin–orbit coupling a gap in r²SCAN+rVV10 is usually too narrow, so it needn't be nearer the real one than the gap without."], "structure": {"cell": {"a": 7.97, "b": 4.048, "c": 8.064, "beta": 93.27}, "sites": [["La", "2e", 0.1256, 0.25, 0.2798], ["Bi", "2e", 0.6529, 0.25, 0.1694], ["S", "2e", 0.1205, 0.25, 0.8942], ["S", "2e", 0.6108, 0.25, 0.8223], ["S", "2e", 0.8198, 0.25, 0.4729]], "relaxed_in": "r²SCAN+rVV10", "starting_structure": "a calculated one from the Alexandria database"}, "values": {"net_doping_per_cm3": [1e+18, 1e+19, 1e+20, 1e+21], "seebeck_coefficient_microvolt_per_K": {"300 K": [567, 371, 192, 39], "600 K": [653, 454, 259, 75], "900 K": [688, 494, 297, 108]}, "seebeck_coefficient_with_scattering_by_density_of_states_microvolt_per_K": {"300 K": [488, 294, 135, 21], "600 K": [604, 406, 218, 44], "900 K": [635, 452, 257, 67]}, "seebeck_coefficient_by_axis_microvolt_per_K": {"best conducting": {"300 K": [543, 348, 217, 36], "600 K": [666, 467, 268, 67], "900 K": [693, 496, 296, 98]}, "second": {"300 K": [610, 412, 173, 38], "600 K": [639, 442, 248, 78], "900 K": [678, 489, 293, 112]}, "third": {"300 K": [526, 331, 160, 53], "600 K": [641, 444, 254, 99], "900 K": [696, 504, 310, 136]}}, "conductivity_over_relaxation_time_1e18_per_ohm_m_s": {"300 K": [0.026, 0.26, 2.5, 21], "600 K": [0.023, 0.23, 2.3, 19], "900 K": [0.021, 0.2, 2.0, 17]}, "conductivity_over_relaxation_time_by_axis_1e18_per_ohm_m_s": {"best conducting": {"300 K": [0.036, 0.35, 3.5, 34], "600 K": [0.034, 0.34, 3.5, 30], "900 K": [0.031, 0.31, 3.1, 25]}, "second": {"300 K": [0.031, 0.32, 3.0, 21], "600 K": [0.027, 0.27, 2.6, 20], "900 K": [0.023, 0.23, 2.2, 18]}, "third": {"300 K": [0.012, 0.12, 0.97, 7.3], "600 K": [0.0087, 0.087, 0.82, 7.1], "900 K": [0.0077, 0.076, 0.75, 6.7]}}, "undoped_seebeck_coefficient_microvolt_per_K": {"600 K": -478, "900 K": -290}, "undoped_seebeck_coefficient_with_scattering_by_density_of_states_microvolt_per_K": {"600 K": -968, "900 K": -617}, "undoped_seebeck_coefficient_by_axis_microvolt_per_K": {"best conducting": {"600 K": -785, "900 K": -547}, "second": {"600 K": -35, "900 K": 206}, "third": {"600 K": 170, "900 K": 71}}, "undoped_conductivity_over_relaxation_time_1e18_per_ohm_m_s": {"600 K": 1.7e-05, "900 K": 0.0021}, "undoped_conductivity_over_relaxation_time_by_axis_1e18_per_ohm_m_s": {"best conducting": {"600 K": 3.2e-05, "900 K": 0.004}, "second": {"600 K": 1.2e-05, "900 K": 0.0015}, "third": {"600 K": 7.1e-06, "900 K": 0.00084}}, "undoped_carriers_of_each_sign_per_cm3": {"600 K": 220000000000000.0, "900 K": 3.3e+16}, "fermi_level_below_the_valence_band_top_eV": {"300 K": [-0.1, -0.04, 0.03, 0.19], "600 K": [-0.27, -0.15, -0.02, 0.18], "900 K": [-0.45, -0.27, -0.09, 0.16]}, "conductivity_mass_in_electron_masses": {"300 K": [1.1, 1.1, 1.1, 1.3], "600 K": [1.2, 1.2, 1.2, 1.5], "900 K": [1.4, 1.4, 1.4, 1.7]}, "seebeck_mass_in_electron_masses": {"300 K": [1.8, 1.8, 1.9, 1.3], "600 K": [1.7, 1.7, 1.7, 1.3], "900 K": [1.6, 1.6, 1.5, 1.3]}, "highest_power_factor_over_relaxation_time_1e10_W_per_m_K2_s": {"300 K": 9.9, "600 K": 19, "900 K": 25}, "doping_at_that_power_factor_per_cm3": {"300 K": 2e+20, "600 K": 3e+20, "900 K": 4e+20}, "seebeck_coefficient_at_that_power_factor_microvolt_per_K": {"300 K": 146, "600 K": 173, "900 K": 181}, "gap_of_these_bands_eV": 1.32}, "ground_state": {"method": "r²SCAN+rVV10", "program": "dft", "energy_above_hull_meV_per_atom": 45, "magnetic_order": "none"}, "notes_on_the_results": {"notes": ["The bands are r²SCAN's, corrected by a fit to HSE06's own levels at 46 k-points. Near the edges the fit misses a point that is left out of it by about 4 meV, on average.", "The bands have a gap of 1.32 eV, against a gap of 1.02 eV in r²SCAN with spin–orbit coupling. HSE06 places f bands only roughly, so these results would be unreliable if the narrow f bands of La lay near a band edge, which this calculation doesn't tell.", "Within 0.3 eV of their top, the valence bands have maxima at the zone-boundary point k = (0.5, 0, 0) (one valley). Here k is in the reciprocal axes of the conventional cell. Valleys with a barrier of under 15 meV between them count as one. Where two bands cross, the interpolation can make the crossing look like a valley.", "The sums count the calculated bands' states within 1.2 eV of the band edges, with BoltzTraP2's limit on the Fermi function's argument (fd._FD_XMAX) set to 60. For the second set, our script finds the mean squared velocity at each energy in bins of 0.005 meV, on up to eight randomly shifted k-meshes.", "BoltzTraP2 interpolated the bands from 1,201 k-points that symmetry leaves distinct, and misses further points near the edges by about 1 meV. The crystal's lattice planes lie up to 8.1 Å apart, so each k-point near a band edge was put on a line of 16 across the zone, at right angles to those planes. As a check, the sums were repeated with lines of half as many, and with a Fourier series that is smoother from one line to the next, each time with other random shifts. That changes the given tables of Seebeck coefficients and conductivities by 2% or less, with a coefficient's size taken as at least 86 μV/K and at most 500.", "At 900 K and light doping, the undoped crystal's own electrons and holes shrink the second set's values. Those values then hang on the gap.", "The undoped values hang on the gap, and the coefficient above all on the assumption that electrons and holes have the same relaxation time. At 600 and 900 K they hold only for a perfect crystal, since a real one's defects can outnumber so few carriers. At 300 K so few carriers cross the gap that they aren't given.", "The remaining notes are on the crystal's structure and ground state.", "The crystal lies 45 meV per atom above another structure of this formula, one built by analogy with a form of LaTmS₃, in space group P2_1/m too but with its atoms arranged differently."]}, "run_times": {"this_property": ["r²SCAN single point, 2 runs (10 atoms): 7 s (36 k-points) and 22 s (168 k-points) on 4 vCPUs (AMD EPYC).", "r²SCAN single point with band energies, 3 runs (10 atoms, 36 k-points): from 8 s (bands at 20 k-points) to 14 s (bands at 17 k-points) on 4 vCPUs (AMD EPYC), summing to 36 s.", "r²SCAN+SOC single point with band energies, 8 runs (10 atoms, 36 k-points): from 9 s (bands at 8 k-points) to 41 s (bands at 145 k-points) on 16 vCPUs (AMD EPYC), summing to 2.8 min.", "Gaussian-process model of a hybrid's correction to the bands, 3 runs: 2 s each on 4 vCPUs (Intel Xeon), summing to 6 s.", "HSE06+SOC single point with band energies, 2 runs (10 atoms, 18 k-points, light settings): 92 s (bands at 17 k-points) and 1.9 min (bands at 21 k-points) on 16 vCPUs (AMD EPYC).", "r²SCAN+SOC single point with band energies, 6 runs (10 atoms, 36 k-points): from 28 s (bands at 131 k-points) to 1.8 min (bands at 132 k-points) on 16 vCPUs (Intel Xeon), summing to 6.6 min.", "BoltzTraP2, band interpolation and Boltzmann transport, 3 runs (10 atoms, 7 bands): from 28 s (1,201 irreducible k-points) to 52 s (1,008 irreducible k-points) on 4 vCPUs, summing to 2.2 min.", "BoltzTraP2, band interpolation and search for valleys (10 atoms, 7 bands, 418 irreducible k-points): 13 s on 4 vCPUs (AMD EPYC).", "Together these used 3.7 vCPU-hours."]}}